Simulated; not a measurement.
{"formula": "BaEuSn", "space_group": "Pnma", "property": "magnetic ordering temperature, exchange couplings and magnons", "method": {"name": "r²SCAN+U (U = 5.4 eV on Eu) linear response, with a classical Monte Carlo", "program": "The DFT code and UppASD 6.0.2", "known_error": "It gave 0.5 to 2.9 times the measured one, and came within a quarter for none."}, "notes": ["These values belong to the calculated collinear order, which may well not be the real one, and another order would have others.", "The spins are turned slightly, with all the electrons free to relax, and the energy is mapped on E = −Σ J e·e over pairs of unit vectors, so a positive J favours parallel spins.", "The model leaves out anisotropy, which can hold a collinear order against a small gain.", "The Curie–Weiss temperature is much rougher than an ordering temperature, and can have the wrong sign where couplings compete.", "A coupling's neighbours are the number of such pairs that an atom of its first site has, on average.", "With the same couplings, quantum spins S would have mean-field and Curie–Weiss temperatures (S + 1)/S times as large as these classical ones.", "The model leaves out the spins' dipolar energy, which matters where they order at a few kelvin.", "With a U the couplings and magnons may still be too strong. Classical spins order too low, which can hide that in the temperature.", "The values leave out spin–orbit coupling.", "The remaining notes are on the crystal's structure and ground state.", "r²SCAN puts Eu's filled 4f levels too high, which narrows the gap of a compound of divalent Eu or closes it, and its volume can be 5% too small.", "r²SCAN can choose the wrong magnetic order, or give one to a crystal that really has none."], "caution": "Some of these results are doubtful; see the notes after them.", "values": {"neel_temperature_K": null, "mean_field_temperature_K": null, "curie_weiss_temperature_K": -66, "model_keeps_the_order": false, "magnon_bandwidth_meV": null, "mean_spins_with_what_they_induce_μB": {"Eu": 7.04}, "chief_couplings": [{"pair": "Eu–Eu", "distance_Å": 4.01, "neighbours": 2, "spins": "parallel", "J_meV": -0.12}, {"pair": "Eu–Eu", "distance_Å": 5.38, "neighbours": 2, "spins": "parallel", "J_meV": -1.83}, {"pair": "Eu–Eu", "distance_Å": 5.66, "neighbours": 2, "spins": "opposed", "J_meV": -1.68}, {"pair": "Eu–Eu", "distance_Å": 5.96, "neighbours": 4, "spins": "opposed", "J_meV": -2.2}, {"pair": "Eu–Eu", "distance_Å": 7.81, "neighbours": 4, "spins": "opposed", "J_meV": -0.1}, {"pair": "Eu–Eu", "distance_Å": 7.86, "neighbours": 2, "spins": "opposed", "J_meV": -0.12}, {"pair": "Eu–Eu", "distance_Å": 10.77, "neighbours": 2, "spins": "parallel", "J_meV": -0.15}]}, "structure": {"cell": {"a": 8.934, "b": 5.384, "c": 9.937}, "sites": [["Ba", "4c", 0.0222, 0.25, 0.1813], ["Eu", "4c", 0.144, 0.25, 0.5755], ["Sn", "4c", 0.2697, 0.25, 0.8922]], "relaxed_in": "r²SCAN", "starting_structure": "a calculated one from the Alexandria database"}, "ground_state": {"method": "r²SCAN", "program": "dft", "energy_above_hull_meV_per_atom": 0, "magnetic_order": "antiferromagnetic"}, "notes_on_the_results": {"notes": ["Europium's couplings are weak, so they can be sensitive to the PAW data, to the U, and to the orbitals on which that acts, which here are orthogonalised pseudo-atomic ones.", "In this calculation it is an insulator, with a gap of 0.15 eV. That is judged on a k-mesh, between whose points so narrow a gap may close.", "All of one atom's couplings add up to: Eu +8.63 meV. In such a sum each counts as positive where it favours this order. The model fades them out between 7 and 14 Å, and each sum is of the faded ones, though the chief couplings are given whole. In the model, parallel spins lie 13 meV per spin above this order, with the structure held.", "Cooled in UppASD, the model ends in a spiral or canted state, 0.56 meV per spin below this order. That gain is 11.6% of the cooled state's energy. In that state the Eu–Eu pairs at 5.38 Å that are parallel in this order have a mean cosine of −0.14, and the Eu–Eu pairs at 5.96 Å that are opposed in this order have a mean cosine of −0.65.", "In a classical Monte Carlo (UppASD) the cooled state orders at 22 K, against 38 K in mean field. Since that state isn't the collinear order that was calculated, neither of its temperatures is given as a value. Couplings from small turns may not hold so far from the calculated order, so they suggest only that turning some spins would lower it.", "The response is on a k-mesh of 72 points, with a smearing of 0.05 eV. The DFT code warned that this smearing is too wide for a gap on that mesh, so the couplings may be far from those at 0 K.", "The remaining notes are on the crystal's structure and ground state.", "In r²SCAN, a gap as narrow as this crystal's is often half the real one, or less."]}, "run_times": {"this_property": ["r²SCAN+U single point (12 atoms, 45 k-points, spin-polarised, light settings): 40 s on 4 vCPUs (Intel Xeon).", "r²SCAN+U single point with exchange couplings (12 atoms, 72 k-points, spin-polarised): 12 min on 16 vCPUs (Intel Xeon).", "UppASD, classical Heisenberg Monte Carlo temperature scan with the model's ground state (4 spins and 180 couplings per cell, supercells of some thousands of spins): 1.9 min on 2 vCPUs (AMD EPYC).", "Together these used 3.3 vCPU-hours."]}}